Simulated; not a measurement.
{"formula": "Ni7GaSi2", "space_group": "I4/mmm", "property": "plasma frequency and Fermi velocity", "method": {"name": "r²SCAN", "program": "The DFT code and BoltzTraP2 26.3.1", "known_error": "In our tests on 28 metals, its plasma frequencies missed the measured ones by 13% in the median and were mostly too high, most of all in the magnets Fe and FeSn, at 1.7 and 2.6 times the measured."}, "notes": ["BoltzTraP2 interpolated the bands from 180 irreducible k-points. The sums over the Fermi surface are at 300 K, without spin–orbit coupling. The plasma frequency is Drude's, unscreened. All electrons are taken to have one mean free path λ, which isn't calculated. Correlations that make electrons heavier are left out."], "structure": {"cell": {"a": 3.664, "c": 17.409}, "sites": [["Ni", "2a", 0, 0, 0], ["Ni", "4d", 0, 0.5, 0.25], ["Ni", "8g", 0, 0.5, 0.0973], ["Ga", "2b", 0, 0, 0.5], ["Si", "4e", 0, 0, 0.1717]], "relaxed_in": "r²SCAN", "starting_structure": "a calculated one from the Alexandria database"}, "values": {"plasma_frequency_eV": 3.61, "rms_fermi_velocity_1e5_m_per_s": 4.17, "resistivity_times_mean_free_path_1e-16_ohm_m2": 16.9, "lowest_plasma_frequency_eV": 3.44, "highest_plasma_frequency_eV": 3.92, "resistivity_times_mean_free_path_along_best_axis_1e-16_ohm_m2": 13.6, "resistivity_times_mean_free_path_along_worst_axis_1e-16_ohm_m2": 19.1}, "ground_state": {"method": "r²SCAN", "program": "dft", "energy_above_hull_meV_per_atom": 86, "magnetic_order": "none"}, "notes_on_the_results": {"notes": ["The plasma frequency is 3.44 eV in the ab plane and 3.92 along c, with a root mean square of 3.61. On their own k-mesh, these sums have 0.34 states per eV and atom at the Fermi level.", "The resistivity times λ is 19.1 × 10⁻¹⁶ Ω m² in the ab plane and 13.6 along c, with a harmonic mean of 16.9."]}, "run_times": {"this_property": ["r²SCAN single point with band energies (10 atoms, 512 k-points, bands at 72 k-points): 15 s on 4 vCPUs (AMD EPYC).", "r²SCAN single point with band energies, 2 runs (10 atoms, 512 k-points): 23 s (bands at 180 k-points) and 29 s (bands at 320 k-points) on 16 vCPUs (Intel Xeon).", "BoltzTraP2, band interpolation and Boltzmann transport, 2 runs (10 atoms): 6 s (10 bands, 72 irreducible k-points) and 6 s (11 bands, 180 irreducible k-points) on 4 vCPUs (Intel Xeon).", "Together these used 16 vCPU-minutes."]}}